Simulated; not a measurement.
{"molecule": "Rh(C5Me5)", "what": "How (pentamethylcyclopentadienyl)rhodium ionises, takes up an electron and breaks into ions, in the gas", "formula": "C10H15Rh", "ligands": {"C5Me5": "pentamethylcyclopentadienyl"}, "about": "Each species is calculated as one molecule in vacuum, in its lowest form found. Molecules are chosen to fill series, and some have never been made.", "series": ["The ions of M(C5Me5), in the gas", "The ions of RhX, in the gas", "The ions of Rh(C5Me5)(C2H4)ₙ, in the gas", "The ions of Rh(C5Me5)(CO)ₙ, in the gas", "Ions by the loss of C5Me5 from M(C5Me5), in the gas", "Ions by the loss of X from RhX, in the gas", "Ions by the loss of C5Me5 from Rh(C5Me5)(C2H4)ₙ, in the gas", "Ions by the loss of C5Me5 from Rh(C5Me5)(CO)ₙ, in the gas"], "method": {"program": "PySCF 2.15.1, with density fitting. Our own code converges most of its orbitals, by direct minimisation, moves the atoms, and does some of its sums in a faster order.", "structures": "Relaxed in ωB97X-D3(BJ) and def2-TZVP (def2-SVP on C and H past 12 atoms), with core potentials beyond Kr, and with diffuse s and p functions for an anion. Differences of its forces gave the harmonic vibrations. Hirshfeld's charges and spins rest on spherical, spin-restricted Hartree–Fock atoms in their ground configurations, with fractional fillings.", "search": "A neutral's shapes, conformers and spins were searched with the learned potential OrbMol-v2, and then with DFT. Each ion was relaxed in its likely spins, first in def2-SVP, from the neutral's structure, from forms that the potential proposed and, with up to 8 atoms, from stretched and bent ones. It's the lowest form that any start reached, even if its bonds changed. Other isomers weren't searched for, and may lie lower.", "energies": "Differences of single points on those structures, with all electrons and scalar relativity (X2C), in x2c-TZVPPall with diffuse s, p and d functions (on H, x2c-TZVPall with a diffuse s). Each electronic state is the lowest found in ωB97X-D3(BJ), and the other methods start from it. Open shells are unrestricted, and so is a singlet where that was found to lower it. The main method is ωB97M-V, whose VV10 term is added after convergence, and B2GP-PLYP is a double hybrid. Each species has the spin that is lowest in ωB97M-V, unless all three other functionals put another lower. PBE0, and r²SCAN more so, tend to spread a hole or an extra electron too widely, which makes such ions too stable. An anion counts only if it holds its electron, in ωB97M-V and at its own structure, since the energy of one that doesn't depends on the basis.", "shared_terms": "Every method's value includes the same spin–orbit shift, from two-component X2C with Boettger's screening, in a split-valence basis, with 30% exact and 70% non-collinear Slater exchange, whose spin part is scaled where a transition metal's spin would otherwise change. In tests that scaling itself lowered a state by up to 0.14 eV (2% of an ionisation energy), and which states had it isn't recorded. The shift can also miss much of a degenerate level's lowering, which matters most in small radicals of heavy metals. Adiabatic values and thresholds are for 0 K, with the same unscaled zero-point energies. Vertical ones have none. An affinity is positive where the anion lies below the neutral.", "neutrals_whose_search_was_refined_in_PBE0-D3(BJ)_in_dft": ["Rh(C5Me5)", "C5Me5"]}, "checks_against_measurements": ["On 24 measured vertical ionisation energies of transition metals' compounds (d⁰ and d¹⁰ halides and oxides, metallocenes and two carbonyls), ωB97M-V is off by a mean of 0.22 eV (2.3%), which passes the limit of 5% that was set beforehand, as do its trends. It had no case like this one, so this counts as unchecked.", "On 23 measured adiabatic ionisation energies of transition metals' compounds (small oxides, carbonyls, Cp compounds and three monofluorides), ωB97M-V is off by a mean of 0.22 eV (2.9%), which passes the limit of 5% that was set beforehand, as do its trends. It had no case like this one, so this counts as unchecked.", "On 36 measured adiabatic electron affinities of transition metals' compounds (mostly oxides and carbonyls, with only two halides), ωB97M-V is off by a mean of 0.20 eV (9.8%), which passes the limit of 12% that was set beforehand, as do its trends. It had no case like this one, so this counts as unchecked.", "On 14 measured vertical detachment energies (two thirds of them of metal halides' closed-shell anions), ωB97M-V is off by a mean of 0.13 eV (2.7%), but that is too few to judge. It gave no value for 1 more. Its mean signed error is -2.0%, and its largest is 0.22 eV. Its differences between related molecules are 17% off, and 5 of the 5 that are clearly not zero have the right sign. The other methods' mean errors are PBE0-D3(BJ) 11.1% on 14, r²SCAN-D4 15.0% on 14, B2GP-PLYP-D3(BJ) 5.4% on 14, CCSD(T) 1.2% on 14.", "On 16 measured thresholds of dissociative ionisation (of halomethanes, three hydrides and three carbonyls), ωB97M-V is off by a mean of 0.25 eV (2.1%), which passes the limit of 3% that was set beforehand, as do its trends. It had no case like this one, so this counts as unchecked.", "Vertical affinities and the other thresholds have no check of their own."], "check_of_the_search": "120 of these molecules, of up to 25 atoms, were drawn at random and calculated again from other starts, with twice the search. Of 63 main-group ones, 59 kept their ionisation energies and adiabatic affinity within 0.05 eV (about 0.5% of an ionisation energy), and in 1 a value changed by over 0.2 eV or only one search found the ion. Of 57 with a transition metal, 54 kept their ionisation energies and adiabatic affinity within 0.05 eV (about 0.5% of an ionisation energy), and in none a value changed by over 0.2 eV or only one search found the ion.", "check_in_a_second_code": "Psi4 1.11 repeated ωB97M-V's single points for 56 small molecules drawn at random, from its own first guess and with no search for the electronic state. Of 99 adiabatic ionisation energies and affinities, 88 agree within 0.02 eV (about 0.2% of an ionisation energy, or 1% of an affinity), and 9 differ by over 0.1 eV. In 8 of those Psi4's total energies are the higher, as they would be if it stopped in a higher state. The median difference is 0.3 meV. ", "doubts": ["One determinant may give only part of the spin–orbit lowering of the free Rh, so thresholds that produce it may be too high.", "One determinant may give only part of the spin–orbit lowering of the free Rh⁺, so thresholds that produce it may be too high.", "One determinant may give only part of the spin–orbit lowering of the free Rh⁻, so thresholds that produce it may be too high.", "Some of these results are doubtful; see the notes after them."], "ionisation": {"vertical_ionisation_energy": {"eV": {"ωB97M-V": 5.75, "PBE0-D3(BJ)": 5.7, "r²SCAN-D4": 5.6, "B2GP-PLYP-D3(BJ)": 5.8}, "agreement": "They agree on its sign, and span 0.20 eV (3% of ωB97M-V's).", "of_which_eV": {"spin–orbit": -0.06}}, "adiabatic_ionisation_energy": {"eV": {"ωB97M-V": 5.59, "PBE0-D3(BJ)": 5.51, "r²SCAN-D4": 5.43, "B2GP-PLYP-D3(BJ)": 5.42}, "agreement": "They agree on its sign, and span 0.17 eV (3% of ωB97M-V's).", "of_which_eV": {"zero-point": 0.01, "spin–orbit": 0.0}}, "the_ion's_relaxation_from_the_neutral's_structure_in_ωB97M-V_eV": -0.23, "the_orbital_that_is_emptied_in_ωB97M-V": {"percent_on": {"C 2p": 48, "Rh 4d": 43, "H 1s": 5}, "rms_radius_Å": 1.9, "without_that_electron_it_is_a": "doublet"}}, "attachment": {"vertical_electron_affinity": {"eV": {"ωB97M-V": 0.42, "PBE0-D3(BJ)": 0.56, "r²SCAN-D4": 0.73, "B2GP-PLYP-D3(BJ)": 0.57}, "agreement": "They agree on its sign, and span 0.31 eV (74% of ωB97M-V's).", "of_which_eV": {"spin–orbit": 0.0}}, "adiabatic_electron_affinity": {"eV": {"ωB97M-V": 0.49, "PBE0-D3(BJ)": 0.6, "r²SCAN-D4": 0.76, "B2GP-PLYP-D3(BJ)": 0.59}, "agreement": "They agree on its sign, and span 0.27 eV (55% of ωB97M-V's).", "of_which_eV": {"zero-point": 0.03, "spin–orbit": 0.0}}, "anion's_vertical_detachment_energy": {"eV": {"ωB97M-V": 0.48, "PBE0-D3(BJ)": 0.62, "r²SCAN-D4": 0.79, "B2GP-PLYP-D3(BJ)": 0.63}, "agreement": "They agree on its sign, and span 0.31 eV (65% of ωB97M-V's).", "of_which_eV": {"spin–orbit": 0.0}}, "the_ion's_relaxation_from_the_neutral's_structure_in_ωB97M-V_eV": -0.03, "the_extra_electron's_orbital_in_the_relaxed_anion_in_ωB97M-V": {"percent_on": {"Rh 5s": 85, "beyond the free atoms' filled and partly filled shells": 10}, "rms_radius_Å": 2.6, "without_that_electron_it_is_a": "triplet"}}, "breaking": {"a_threshold_is": "The least energy that an electron has to bring, for two parts at rest in their lowest forms. An ion can appear later than that, since no barrier or rate of breaking is calculated, and attachment happens only at the molecule's resonances, which aren't calculated either. A negative threshold means that the step gives out energy. To break a bond into neutrals or an ion pair, an electron usually has to excite the molecule first, which can take several eV more than the energy given. Only the breaks that are listed were calculated, and another, such as one within a ligand or the loss of H2 or HX, may need less.", "breaks": [{"parts": [{"species": "Rh", "name": "rhodium atom", "spins": {"Rh": "quartet", "Rh⁺": "triplet", "Rh⁻": "triplet"}, "in_ωB97M-V_eV": {"adiabatic ionisation energy": 7.11, "adiabatic electron affinity": 1.0}}, {"species": "C5Me5", "name": "pentamethylcyclopentadienyl radical", "spins": {"C5Me5": "doublet", "C5Me5⁺": "triplet", "C5Me5⁻": "singlet"}, "in_ωB97M-V_eV": {"adiabatic ionisation energy": 6.84, "adiabatic electron affinity": 1.26}}], "thresholds": [{"bond dissociation energy at 0 K": "Rh(C5Me5) → Rh + C5Me5", "eV": {"ωB97M-V": 3.06, "PBE0-D3(BJ)": 2.83, "r²SCAN-D4": 2.9, "B2GP-PLYP-D3(BJ)": 3.11}, "agreement": "They agree on its sign, and span 0.28 eV (9% of ωB97M-V's).", "of_which_eV": {"zero-point": -0.09, "spin–orbit": -0.05}}, {"dissociative ionisation": "e⁻ + Rh(C5Me5) → Rh⁺ + C5Me5 + 2 e⁻", "eV": {"ωB97M-V": 10.16, "PBE0-D3(BJ)": 10.35, "r²SCAN-D4": 10.61, "B2GP-PLYP-D3(BJ)": 10.5}, "agreement": "They agree on its sign, and span 0.45 eV (4% of ωB97M-V's).", "of_which_eV": {"zero-point": -0.09, "spin–orbit": -0.06}, "dissociation_energy_of_Rh(C5Me5)⁺_into_these_in_ωB97M-V_eV": 4.58}, {"dissociative ionisation": "e⁻ + Rh(C5Me5) → Rh + C5Me5⁺ + 2 e⁻", "eV": {"ωB97M-V": 9.9, "PBE0-D3(BJ)": 9.53, "r²SCAN-D4": 9.51, "B2GP-PLYP-D3(BJ)": 9.82}, "agreement": "They agree on its sign, and span 0.39 eV (4% of ωB97M-V's).", "of_which_eV": {"zero-point": -0.07, "spin–orbit": -0.05}, "dissociation_energy_of_Rh(C5Me5)⁺_into_these_in_ωB97M-V_eV": 4.31}, {"dissociative attachment": "e⁻ + Rh(C5Me5) → Rh⁻ + C5Me5", "eV": {"ωB97M-V": 2.05, "PBE0-D3(BJ)": 1.91, "r²SCAN-D4": 1.89, "B2GP-PLYP-D3(BJ)": 2.13}, "agreement": "They agree on its sign, and span 0.24 eV (12% of ωB97M-V's).", "of_which_eV": {"zero-point": -0.09, "spin–orbit": -0.06}, "dissociation_energy_of_Rh(C5Me5)⁻_into_these_in_ωB97M-V_eV": 2.54}, {"dissociative attachment": "e⁻ + Rh(C5Me5) → Rh + C5Me5⁻", "eV": {"ωB97M-V": 1.79, "PBE0-D3(BJ)": 1.63, "r²SCAN-D4": 1.75, "B2GP-PLYP-D3(BJ)": 1.79}, "agreement": "They agree on its sign, and span 0.16 eV (9% of ωB97M-V's).", "of_which_eV": {"zero-point": -0.14, "spin–orbit": -0.05}, "dissociation_energy_of_Rh(C5Me5)⁻_into_these_in_ωB97M-V_eV": 2.28}, {"ion pair": "e⁻ + Rh(C5Me5) → Rh⁻ + C5Me5⁺ + e⁻", "eV": {"ωB97M-V": 8.89, "PBE0-D3(BJ)": 8.61, "r²SCAN-D4": 8.5, "B2GP-PLYP-D3(BJ)": 8.85}, "agreement": "They agree on its sign, and span 0.39 eV (4% of ωB97M-V's).", "of_which_eV": {"zero-point": -0.07, "spin–orbit": -0.06}}]}], "notes": ["In ωB97M-V the lowest dissociative ionisation here is e⁻ + Rh(C5Me5) → Rh + C5Me5⁺ + 2 e⁻, at 9.90 eV. It's the lowest in the other methods too.", "In ωB97M-V the lowest dissociative attachment here is e⁻ + Rh(C5Me5) → Rh + C5Me5⁻, at 1.79 eV. It's the lowest in the other methods too."]}, "structures": [{"species": "Rh(C5Me5)", "spin": "triplet", "⟨S²⟩_in_ωB97M-V": 2.01, "spins_relaxed": ["singlet", "triplet"], "electronic_energies_of_other_low_spins_over_this_one_eV": {"singlet": {"ωB97M-V": 0.23, "PBE0-D3(BJ)": 0.24, "r²SCAN-D4": 0.21, "B2GP-PLYP-D3(BJ)": 0.22, "note": "This is a mixture of spins (⟨S²⟩ is 1.01 in ωB97M-V), so the pure singlet's gap may differ much. It's probably about twice as large."}}, "in_ωB97X-D3(BJ)": {"parts": [{"part": "Rh", "count": 1, "Hirshfeld_charge_e": 0.2, "Hirshfeld_spin": 1.53}, {"part": "C5Me5", "count": 1, "distances_Å": {"Rh–C": [2.237, 2.237, 2.237, 2.237, 2.237]}, "Hirshfeld_charge_e": -0.2, "Hirshfeld_spin": 0.47}], "zero_point_energy_eV": 6.051, "atoms_Å": "Rh 0.000 0.000 0.000; C -3.158 -0.901 -0.760; C -2.229 -0.134 0.137; C -1.660 -0.613 1.369; C -1.893 -1.965 1.979; C -0.937 0.473 1.976; C -0.284 0.448 3.329; C -1.059 1.622 1.119; C -0.556 3.004 1.424; C -1.857 1.247 -0.017; C -2.331 2.170 -1.103; H -3.084 -0.560 -1.803; H -4.210 -0.777 -0.445; H -2.935 -1.978 -0.745; H -1.046 -2.274 2.610; H -2.032 -2.737 1.207; H -2.796 -1.967 2.614; H 0.101 -0.553 3.572; H 0.560 1.151 3.382; H -0.999 0.730 4.122; H -1.303 3.584 1.995; H -0.336 3.565 0.504; H 0.366 2.975 2.024; H -3.286 2.653 -0.828; H -1.602 2.971 -1.299; H -2.495 1.631 -2.048"}}, {"species": "Rh(C5Me5)⁺", "spin": "doublet", "⟨S²⟩_in_ωB97M-V": 0.76, "spins_relaxed": ["doublet", "quartet"], "starts_relaxed": {"by the learned potential": 22, "by DFT": 3}, "in_ωB97X-D3(BJ)": {"parts": [{"part": "Rh", "count": 1, "Hirshfeld_charge_e": 0.48, "Hirshfeld_spin": 0.73}, {"part": "C5Me5", "count": 1, "distances_Å": {"Rh–C": [2.102, 2.129, 2.186, 2.21, 2.21]}, "Hirshfeld_charge_e": 0.52, "Hirshfeld_spin": 0.27}], "zero_point_energy_eV": 6.062, "atoms_Å": "Rh 0.000 0.000 0.000; C -2.902 -0.940 -0.896; C -2.095 -0.148 0.081; C -1.626 -0.620 1.362; C -1.875 -1.967 1.965; C -0.845 0.443 1.903; C -0.086 0.425 3.191; C -0.998 1.638 1.048; C -0.421 2.982 1.362; C -1.799 1.283 -0.054; C -2.268 2.161 -1.170; H -2.718 -0.617 -1.930; H -3.975 -0.789 -0.689; H -2.695 -2.016 -0.818; H -1.068 -2.259 2.651; H -1.970 -2.746 1.196; H -2.815 -1.953 2.542; H 0.173 -0.597 3.497; H 0.837 1.018 3.125; H -0.706 0.871 3.987; H -1.044 3.485 2.120; H -0.384 3.626 0.474; H 0.595 2.901 1.775; H -3.307 2.481 -0.983; H -1.650 3.064 -1.264; H -2.256 1.634 -2.135"}}, {"species": "Rh(C5Me5)⁻", "spin": "quartet", "⟨S²⟩_in_ωB97M-V": 3.76, "spins_relaxed": ["doublet", "quartet"], "electronic_energies_of_other_low_spins_over_this_one_eV": {"doublet": {"ωB97M-V": 0.26, "PBE0-D3(BJ)": 0.35, "r²SCAN-D4": 0.42, "B2GP-PLYP-D3(BJ)": 0.37, "note": "This is a mixture of spins (⟨S²⟩ is 1.76 in ωB97M-V), so the pure doublet's gap may differ much."}}, "starts_relaxed": {"by the learned potential": 28, "by DFT": 4}, "in_ωB97X-D3(BJ)": {"parts": [{"part": "Rh", "count": 1, "Hirshfeld_charge_e": -0.33, "Hirshfeld_spin": 2.51}, {"part": "C5Me5", "count": 1, "distances_Å": {"Rh–C": [2.294, 2.294, 2.294, 2.294, 2.294]}, "Hirshfeld_charge_e": -0.67, "Hirshfeld_spin": 0.5}], "zero_point_energy_eV": 6.016, "atoms_Å": "Rh 0.000 0.000 0.000; C -3.192 -0.885 -0.739; C -2.284 -0.110 0.175; C -1.717 -0.589 1.402; C -1.926 -1.953 1.997; C -0.996 0.492 2.007; C -0.317 0.458 3.347; C -1.116 1.638 1.154; C -0.585 3.014 1.445; C -1.912 1.266 0.021; C -2.362 2.184 -1.081; H -3.095 -0.544 -1.781; H -4.257 -0.783 -0.451; H -2.946 -1.959 -0.727; H -1.064 -2.256 2.610; H -2.048 -2.715 1.212; H -2.825 -1.991 2.643; H 0.075 -0.546 3.570; H 0.537 1.152 3.379; H -1.006 0.738 4.169; H -1.309 3.626 2.017; H -0.353 3.556 0.515; H 0.346 2.966 2.031; H -3.319 2.686 -0.838; H -1.615 2.968 -1.275; H -2.505 1.634 -2.023"}}], "notes_on_the_results": {"doubts": ["The doublet of Rh lies too close to its quartet to be sure of its spin.", "In the reference determinant of B2GP-PLYP-D3(BJ), Rh(C5Me5)⁺ at the neutral's structure is a mixture of spins (⟨S²⟩ is 1.09, against 0.75 for a pure doublet), which makes B2GP-PLYP-D3(BJ) less sure."]}, "run_times": ["ωB97X-D3(BJ) relaxations of a neutral species, with its vibrations, and its single points in four functionals and with spin–orbit coupling, and its ions at that structure, its Hartree–Fock orbitals and its dipole in small fields, in PySCF (26 atoms): 2,906 s on 16 vCPUs (AMD EPYC).", "search over the ions' shapes, conformers and spins, with the learned potential OrbMol-v2, 2 runs (25 to 26 atoms): 112 to 185 s each on 4 vCPUs (AMD EPYC).", "ωB97X-D3(BJ) relaxations of a cation, with its vibrations, and its single points in four functionals and with spin–orbit coupling, in PySCF (26 atoms): 1,688 s on 16 vCPUs (AMD EPYC).", "ωB97X-D3(BJ) relaxations of an anion, with its vibrations, and its single points in four functionals and with spin–orbit coupling, in PySCF (26 atoms): 2,669 s on 16 vCPUs (AMD EPYC).", "ωB97X-D3(BJ) relaxations of a neutral species, with its vibrations, and its single points in four functionals and with spin–orbit coupling, and its ions at that structure, its Hartree–Fock orbitals and its dipole in small fields, in PySCF (1 atoms): 111 s on 4 vCPUs (AMD EPYC).", "ωB97X-D3(BJ) relaxations of a cation, with its vibrations, and its single points in four functionals and with spin–orbit coupling, in PySCF (1 atoms): 38 s on 4 vCPUs (AMD EPYC).", "ωB97X-D3(BJ) relaxations of an anion, with its vibrations, and its single points in four functionals and with spin–orbit coupling, in PySCF (1 atoms): 69 s on 4 vCPUs (AMD EPYC).", "ωB97X-D3(BJ) relaxations of a neutral species, with its vibrations, and its single points in four functionals and with spin–orbit coupling, and its ions at that structure, its Hartree–Fock orbitals and its dipole in small fields, in PySCF (25 atoms): 2,127 s on 8 vCPUs (AMD EPYC).", "ωB97X-D3(BJ) relaxations of a cation, with its vibrations, and its single points in four functionals and with spin–orbit coupling, in PySCF (25 atoms): 1,708 s on 8 vCPUs (AMD EPYC).", "ωB97X-D3(BJ) relaxations of an anion, with its vibrations, and its single points in four functionals and with spin–orbit coupling, in PySCF (25 atoms): 1,566 s on 8 vCPUs (AMD EPYC)."]}